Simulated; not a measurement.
{"formula": "Sc5IrCu4", "space_group": "P4/mmm", "property": "electric field gradients and quadrupole couplings", "method": {"name": "r²SCAN", "program": "dft", "known_error": "These runs use's own PAW data, which differ from the ground state's."}, "notes": ["The gradients are for atoms at rest. Vzz is the tensor's principal value of largest size. A coupling is the size of eQVzz/h, for the isotope's tabulated quadrupole moment Q (Stone, IAEA, INDC(NDS)-0833, 2021). A site's number counts its element's sites in the structure's order.", "Spin–orbit coupling is left out, which can move the gradients at and beside Ir. In our tests it moved some heavy elements' by next to nothing, and Bi's in Bi₂Se₃ by over half."], "values": {"sites": {"Sc1": {"Vzz_1e21_V_per_m2": -0.04, "asymmetry": 0.0, "isotope": "45Sc", "quadrupole_coupling_size_MHz": 0.23, "highest_NQR_line_MHz": 0.049}, "Sc2": {"Vzz_1e21_V_per_m2": -0.75, "asymmetry": 0.0, "isotope": "45Sc", "quadrupole_coupling_size_MHz": 3.98, "highest_NQR_line_MHz": 0.853}, "Sc3": {"Vzz_1e21_V_per_m2": -0.29, "asymmetry": 0.0, "isotope": "45Sc", "quadrupole_coupling_size_MHz": 1.53, "highest_NQR_line_MHz": 0.328}, "Ir": {"Vzz_1e21_V_per_m2": -2.56, "asymmetry": 0.0, "Vzz_axis": "along c", "isotope": "191Ir", "quadrupole_coupling_size_MHz": 50.5, "highest_NQR_line_MHz": 25.3}, "Cu1": {"Vzz_1e21_V_per_m2": -0.12, "asymmetry": 0.0, "isotope": "63Cu", "quadrupole_coupling_size_MHz": 0.622, "highest_NQR_line_MHz": 0.311}, "Cu2": {"Vzz_1e21_V_per_m2": 0.64, "asymmetry": 0.0, "isotope": "63Cu", "quadrupole_coupling_size_MHz": 3.39, "highest_NQR_line_MHz": 1.7}}}, "structure": {"cell": {"a": 3.21, "c": 16.368}, "sites": [["Sc", "1a", 0, 0, 0], ["Sc", "2g", 0, 0, 0.2001], ["Sc", "2g", 0, 0, 0.4009], ["Ir", "1d", 0.5, 0.5, 0.5], ["Cu", "2h", 0.5, 0.5, 0.0984], ["Cu", "2h", 0.5, 0.5, 0.3001]], "relaxed_in": "r²SCAN", "starting_structure": "a calculated one from the Alexandria database"}, "ground_state": {"method": "r²SCAN", "program": "dft", "energy_above_hull_meV_per_atom": 20, "magnetic_order": "none"}, "notes_on_the_results": {"notes": ["By Löwdin's projections in the DFT code, Ir's d orbitals hold 8.12 electrons, and dxy + dx²−y² − (dxz + dyz)/2 − dz² is −0.06, with z along the axis of Vzz. These counts move charge from anions to cations, so they compare only between sites with like neighbours, and to about 0.03 electron. A positive imbalance makes Vzz more positive, but uneven p orbitals, which aren't counted, often outweigh it.", "The gradient at Ir is less sure than the known error says.", "At Sc1, Sc2, Sc3, Cu1 and Cu2, a coarser mesh of k-points may change the gradient by up to a quarter, or by 0.04 × 10²¹ V/m² where it is small."]}, "run_times": {"this_property": ["r²SCAN single point with electric field gradients (10 atoms, 2,352 k-points): 2.6 min on 4 vCPUs (Intel Xeon).", "r²SCAN single point with electric field gradients on a coarser k-mesh as a check (10 atoms, 1,176 k-points): 29 s on 4 vCPUs (Intel Xeon).", "r²SCAN single point (10 atoms, 484 k-points): 29 s on 4 vCPUs (AMD EPYC).", "Together these used 14 vCPU-minutes."]}}